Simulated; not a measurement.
{"formula": "SrMgRu2O8", "space_group": "P-3m1", "property": "phonon spectrum", "method": {"name": "harmonic phonons by finite displacements in r²SCAN", "program": "Our DFT code for the forces and phonopy 4.13 for the interpolation, with our own scripts for the force constants and sums", "known_error": "In our tests of r²SCAN, 11 of 136 crystals with a measured structure had an imaginary mode, and in 7 crystals whose lowest mode was at 20i to 73i cm⁻¹, VASP's lay within 9 cm⁻¹ of it."}, "notes": ["The force constants are from frozen waves at 6 distinct wavevectors, on a superlattice that is at least 11 Å across.", "Its magnetic state has less symmetry than its space group, as has any distortion that comes with it, which can split modes, and where it makes two kinds of one named point, the softer is listed.", "The LO–TO splitting is from Born charges and ε∞ found by perturbation theory in our DFT code with PBEsol+U, on the crystal as relaxed in PBEsol+U, with a U of 3.5 eV on Ru, so the longitudinal modes and the highest frequency are less sure than the rest.", "The zone's boundary is listed only where a wave doubles the cell.", "The dispersion's lines are in the reciprocal axes of the conventional cell, and run from Γ up to the wave that doubles the primitive cell. A point with * is interpolated, which is least sure for the lowest branches, and can make a real mode imaginary. At ζ = 0 the longitudinal modes have their shift for that direction. The moments make some equivalent directions unlike. Each line is only one of those, and its indices don't say which.", "A negative frequency is an imaginary one.", "The remaining notes are on the crystal's structure and ground state.", "r²SCAN can choose the wrong magnetic order, or give one to a crystal that really has none."], "caution": "Some of these results are doubtful; see the notes after them.", "structure": {"cell": {"a": 5.657, "c": 6.851}, "sites": [["Sr", "1a", 0, 0, 0], ["Mg", "1b", 0, 0, 0.5], ["Ru", "2d", "1/3", "2/3", 0.2375], ["O", "2d", "1/3", "2/3", 0.9815], ["O", "6i", 0.1587, 0.8413, 0.3034]], "relaxed_in": "r²SCAN", "starting_structure": "a calculated one from the Alexandria database"}, "values": {"has_imaginary_modes": true, "most_imaginary_frequency_cm-1": -80, "most_imaginary_at": "A", "highest_frequency_cm-1": 921, "optical_frequencies_at_gamma_cm-1": [-71, -70, 29, 90, 99, 99, 118, 129, 129, 148, 155, 155, 219, 219, 253, 260, 260, 267, 268, 293, 295, 327, 328, 337, 392, 785, 786, 804, 805, 812, 824, 896, 908], "frequencies_at_zone_boundary_cm-1": {"A": [-80, -79, 24, 60, 60, 67, 68, 84, 91, 102, 139, 140, 158, 158, 159, 237, 238, 244, 246, 260, 261, 262, 293, 296, 330, 330, 333, 460, 782, 783, 806, 807, 823, 848, 904, 905], "L": [-66, 40, 41, 73, 87, 88, 100, 112, 123, 139, 141, 163, 168, 186, 192, 194, 227, 233, 241, 259, 273, 281, 287, 296, 302, 316, 329, 403, 783, 803, 807, 808, 859, 870, 884, 907], "M": [-49, -30, 45, 54, 60, 84, 96, 121, 129, 132, 158, 162, 174, 185, 186, 215, 217, 227, 244, 255, 257, 270, 282, 293, 335, 338, 340, 389, 786, 801, 805, 807, 848, 876, 884, 921]}, "dispersion_cm-1": {"(ζ, 0, 0)": {"ζ = 0": [-70, -44, 0, 0, 0, 29, 90, 99, 99, 118, 129, 129, 148, 155, 156, 219, 253, 260, 260, 267, 268, 288, 293, 295, 327, 337, 339, 392, 785, 786, 804, 812, 824, 880, 896, 908], "ζ = 1/4*": [-61, 21, 26, 28, 72, 73, 99, 111, 119, 122, 125, 132, 152, 168, 171, 221, 241, 247, 256, 257, 260, 284, 285, 296, 329, 331, 346, 390, 786, 793, 806, 815, 827, 879, 892, 915], "ζ = 1/2": [-49, -30, 45, 54, 60, 84, 96, 121, 129, 132, 158, 162, 174, 185, 186, 215, 217, 227, 244, 255, 257, 270, 282, 293, 335, 338, 340, 389, 786, 801, 805, 807, 848, 876, 884, 921]}, "(ζ, ζ, 0)": {"ζ = 0": [-71, -43, 0, 0, 0, 29, 90, 99, 99, 118, 129, 129, 148, 155, 156, 219, 253, 260, 260, 267, 268, 288, 293, 295, 327, 337, 339, 392, 785, 786, 804, 812, 824, 880, 896, 908], "ζ = 1/3*": [-46, -44, -27, 94, 94, 102, 110, 111, 133, 148, 149, 158, 164, 187, 187, 200, 226, 226, 246, 249, 259, 260, 290, 291, 335, 335, 338, 388, 800, 800, 803, 803, 849, 876, 877, 921], "ζ = 1/2": [-49, -30, 45, 54, 60, 84, 96, 121, 129, 132, 158, 162, 174, 185, 186, 215, 217, 227, 244, 255, 257, 270, 282, 293, 335, 338, 340, 389, 786, 801, 805, 807, 848, 876, 884, 921]}, "(0, 0, ζ)": {"ζ = 0": [-71, -70, 0, 0, 0, 29, 90, 99, 99, 118, 129, 129, 149, 155, 155, 219, 219, 260, 260, 267, 268, 275, 293, 295, 327, 328, 337, 452, 785, 786, 804, 805, 824, 842, 901, 908], "ζ = 1/4*": [-76, -74, 26, 29, 29, 55, 90, 90, 91, 112, 133, 133, 153, 158, 158, 225, 225, 256, 257, 264, 264, 268, 293, 295, 328, 329, 334, 457, 783, 785, 805, 806, 823, 845, 902, 907], "ζ = 1/2": [-80, -79, 24, 60, 60, 67, 68, 84, 91, 102, 139, 140, 158, 158, 159, 237, 238, 244, 246, 260, 261, 262, 293, 296, 330, 330, 333, 460, 782, 783, 806, 807, 823, 848, 904, 905]}}, "density_of_states": {"bin_width_cm-1": 50, "percent_of_modes": [4, 10, 13, 10, 10, 15, 8, 1, 1, 0, 0, 0, 0, 0, 0, 5, 9, 6, 3], "percent_imaginary": 4.3}, "mean_frequency_cm-1": null, "zero_point_energy_meV_per_atom": null, "vibrational_entropy_J_per_K_mol_atoms": null, "isochoric_heat_capacity_J_per_K_mol_atoms": null}, "ground_state": {"method": "r²SCAN", "program": "our DFT code", "energy_above_hull_meV_per_atom": 129, "magnetic_order": "antiferromagnetic"}, "notes_on_the_results": {"notes": ["There are imaginary modes at 6 of the 6 wavevectors that were calculated. The lowest calculated mode is 80i cm⁻¹ at A. It has 51% of its kinetic energy on Sr and 48% on O, and moves the atoms mostly perpendicular to c. O moves furthest. So the crystal would distort at 0 K, unless zero-point motion prevents it. Heat can make such a structure stable, which harmonic phonons can't show.", "The optical frequencies at Γ are without the shift of the longitudinal modes, which takes none above the highest.", "The sums over the modes don't count as values, since they need every mode to be real. With every imaginary mode, which is 4.3% of all, taken as a real one of the same size, the sums over the zone give a mean frequency of 334 cm⁻¹, a zero-point energy of 62.1 meV per atom, and at 298 K an entropy of 26.4 and a heat capacity of 19.5 J/(K·mol of atoms). The lowest gap in the spectrum runs from 347 to 388 cm⁻¹.", "The forces are those of its calculated antiferromagnetic order at 0 K.", "The remaining notes are on the crystal's structure and ground state.", "Without a U, the gap in r²SCAN of a compound with moments on an open d shell can be several times too narrow.", "The ground state leaves out spin–orbit coupling, which is strong on Ru, and can change or remove the moments, and with them the order and any gap."]}, "run_times": {"this_property": ["Our DFT code, r²SCAN single point, 101 runs (spin-polarised): from 13 s (24 atoms, 72 k-points) to 61 s (48 atoms, 36 k-points) on 16 vCPUs, summing to 62 min.", "Our DFT code, PBEsol+U single point, 4 runs (24 atoms, spin-polarised): from 10 s to 13 s (both of those: 24 k-points, light settings) on 4 vCPUs (AMD EPYC), summing to 48 s.", "Our DFT code, PBEsol+U single point (24 atoms, 120 k-points, spin-polarised): 9 s on 16 vCPUs (AMD EPYC).", "Our DFT code, PBEsol+U search for the lowest filling of the orbitals, 2 runs (24 atoms, 12 k-points, spin-polarised, light settings): 7 to 11 s each on 4 vCPUs (AMD EPYC).", "Our DFT code, PBEsol+U relaxation (24 atoms, 36 k-points, spin-polarised, 6 steps): 14 s on 16 vCPUs (AMD EPYC).", "Our DFT code, PBEsol+U single point with band energies, 3 runs (24 atoms, 120 k-points, spin-polarised): from 20 s (bands at 25 k-points) to 28 s (bands at 40 k-points) on 16 vCPUs (AMD EPYC), summing to 76 s.", "Our DFT code, PBEsol+U DFPT permittivity and Born charges with their ground state (24 atoms, 72 k-points, further k-points of its own for the field's response, spin-polarised): 97 s on 16 vCPUs (AMD EPYC).", "phonopy, phonon spectrum and thermal properties from given force constants (12 atoms): 18 s on 4 vCPUs (Intel Xeon).", "phonopy, phonon density of states from given force constants (12 atoms): 3 s on 4 vCPUs (AMD EPYC).", "phonopy, phonon dispersion from given force constants (12 atoms): 2 s on 4 vCPUs (AMD EPYC).", "Together these used 17 vCPU-hours."]}}